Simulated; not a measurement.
{"formula": "CaSc5S6", "space_group": "C2/m", "property": "electric field gradients and quadrupole couplings", "method": {"name": "r²SCAN", "program": "dft", "known_error": "In our tests on 74 crystals, 83 quadrupole couplings of various elements lay typically 10% from the measured ones, and within 25% four times in five, though small ones can be far off."}, "notes": ["The gradients are for atoms at rest. Vzz is the tensor's principal value of largest size. A coupling is the size of eQVzz/h, for the isotope's tabulated quadrupole moment Q (Stone, IAEA, INDC(NDS)-0833, 2021). A site's number counts its element's sites in the structure's order."], "caution": "Some of these results are doubtful; see the notes after them.", "structure": {"cell": {"a": 6.46, "b": 11.184, "c": 6.471, "beta": 109.49}, "sites": [["Ca", "2a", 0, 0, 0], ["Sc", "2d", 0, 0.5, 0.5], ["Sc", "4g", 0, 0.3345, 0], ["Sc", "4h", 0, 0.1613, 0.5], ["S", "4i", 0.2576, 0, 0.7473], ["S", "8j", 0.2433, 0.3286, 0.7429]], "relaxed_in": "r²SCAN", "starting_structure": "a calculated one from the Alexandria database"}, "values": {"sites": {"Ca": {"Vzz_1e21_V_per_m2": -0.17, "asymmetry": 0.0, "isotope": "43Ca", "quadrupole_coupling_size_MHz": 0.171, "highest_NQR_line_MHz": 0.037}, "Sc1": {"Vzz_1e21_V_per_m2": -1.76, "asymmetry": 0.06, "Vzz_axis": "towards a neighbouring S", "isotope": "45Sc", "quadrupole_coupling_size_MHz": 9.37, "highest_NQR_line_MHz": 2.01}, "Sc2": {"Vzz_1e21_V_per_m2": 0.18, "asymmetry": 0.1, "Vzz_axis": "towards a neighbouring S", "isotope": "45Sc", "quadrupole_coupling_size_MHz": 0.962, "highest_NQR_line_MHz": 0.206}, "Sc3": {"Vzz_1e21_V_per_m2": 0.92, "asymmetry": 0.06, "Vzz_axis": "towards a neighbouring S", "isotope": "45Sc", "quadrupole_coupling_size_MHz": 4.9, "highest_NQR_line_MHz": 1.05}, "S1": {"Vzz_1e21_V_per_m2": -1.34, "asymmetry": 0.16, "isotope": "33S", "quadrupole_coupling_size_MHz": 2.25, "highest_NQR_line_MHz": 1.13}, "S2": {"Vzz_1e21_V_per_m2": -1.57, "asymmetry": 0.13, "isotope": "33S", "quadrupole_coupling_size_MHz": 2.63, "highest_NQR_line_MHz": 1.32}}}, "ground_state": {"method": "r²SCAN", "program": "dft", "energy_above_hull_meV_per_atom": 41, "magnetic_order": "none"}, "notes_on_the_results": {"notes": ["At Ca, S1 and S2, a coarser mesh of k-points may change the gradient by up to a quarter, or by 0.04 × 10²¹ V/m² where it is small."]}, "run_times": {"this_property": ["r²SCAN single point with electric field gradients, 2 runs (12 atoms): 10 s (8×8×8 k-mesh) and 18 s (840 k-points) on 16 vCPUs (AMD EPYC)."]}}